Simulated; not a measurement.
{"property": "adsorption energy beyond DFT", "adsorbate": "RuO4", "adsorbate_name": "ruthenium tetroxide", "adsorbate_formula": "O4Ru", "surface": "amorphous SiO₂ with 4.1 OH per nm²", "series": ["Adsorption of compounds of Ru on amorphous SiO₂ with 4.1 OH per nm², changing the ligands", "Adsorption of RuO4 on hydroxylated amorphous oxides, changing the oxide", "Adsorption of RuO4 on hydroxylated SiO₂, changing its form and face", "Adsorption of RuO4 on the metals, nitrides and oxides that meet in selective deposition, changing the surface", "Adsorption of RuO4 on amorphous SiO₂, changing how the surface is ended"], "definition": "The energy of the slab with one adsorbate, less those of the relaxed clean slab and the free adsorbate, so that a negative one means binding. It has no zero-point, thermal or spin–orbit term.", "slab": "The slab was cut from a glass that the learned potential PET-MAD-S 1.6 quenched from the melt, and that r²SCAN+rVV10 relaxed to zero stress. Its lower part is held, and the cut bonds there are capped with H or OH. That potential chose which silanols to condense, and annealed the top, and r²SCAN+rVV10 then chose among several forms. Its cell has 60 O, 29 Si and 12 H, and one adsorbate on one side, which is 0.69 per nm².", "structures": "A value beyond DFT is from single points on r²SCAN+rVV10's lattice and structures, and not at its own minimum. The structure with the adsorbate is the lowest found in which it stays whole, from poses that learned potentials proposed. No atom of it is within bonding distance of the surface, and it has no ordinary hydrogen bond.", "methods": {"RPA": "Exact exchange and the RPA's correlation on PBEsol's orbitals, with PAW, cutoffs of 570 eV for the orbitals and 200 eV for the response, and the DFT code's own corrections for that cutoff and for the mesh. It takes the whole slab, without spin, in a cell 22 Å high, with the Γ point, and the free adsorbate in a box. rSE adds renormalised single excitations.", "CCSD(T)-corrected": "The slab's value in RPA+rSE, plus CCSD(T)'s less RPA+rSE's on the slab's atoms that lie round the adsorbate, which are cut alike from the clean slab. With H on their 15 cut bonds they make a cluster of 4 separate pieces, H10O5Si4, H4OSi and 2 × H2O. CCSD(T) is MP2, extrapolated from triple- and quadruple-zeta sets with half of the counterpoise correction, plus its difference from MP2 in the smaller set, with frozen cores, frozen natural orbitals and a tolerance of 1 meV. The sets are correlation-consistent, with diffuse functions on O, and core–valence ones on Ru, with a pseudopotential past Ni. The cluster's RPA is extrapolated like its MP2, and its functionals take the larger set.", "the functionals": "Plane-wave PAW DFT, with a dipole correction and Gaussian smearing of 0.01 eV, extrapolated to none. r²SCAN+rVV10 relaxed the slabs at a cutoff of 570 eV with the Γ point. rev-vdW-DF2, RPBE-D3, HSE06-D3 and ωB97M-V are self-consistent single points on those structures, at 510 eV (570 for ωB97M-V). D3 is the dftd3 library's, with zero damping for RPBE and Becke–Johnson damping for HSE06. The free adsorbate is in a box, at Γ. The DFT code's cutoffs are the middle of a smooth edge, and its single points have its search for lower electronic states. The slab's runs have no spin, and that with the adsorbate was tested for a magnetic state."}, "known_errors": {"beyond DFT": "This sort of face and adsorbate is unchecked against measurements. Against 14 measured energies of small molecules on hydroxylated silica, CCSD(T)-corrected erred by 0.43 eV (79%) on average, nearly all by binding too strongly, which missed our marks; r²SCAN+rVV10 erred by 0.51 eV (95%) in the same cases. All but one set a powder against the best site of one patch of glass, which is a hollow or a strained Si. In tests of convergence alone, a finer mesh or a higher response cutoff moved the RPA by 0.01 eV (1%) on average. A larger cluster moved the corrected value by 0.01 eV (1%). It also keeps the difference between RPA+rSE in plane waves and in Gaussians, which was 0.02 eV (2%) on average and 0.09 eV at most.", "the functionals": "Against 14 measured energies of small molecules on hydroxylated silica, r²SCAN+rVV10 failed our check. It missed them by 0.51 eV on average (95% of their mean), mostly binding too strongly, and changes between like cases by 0.30 eV (326%). The other methods' errors in the energies were 83% in rev-vdW-DF2, 78% in RPBE-D3, 101% in HSE06-D3 and 93% in ωB97M-V. All but one of those cases set a powder against the best site of a small patch of glass, which has deep hollows and strained Si. They leave out additions across a Si–O bond, by a rule made after the first results. On quartz, the one crystal, r²SCAN+rVV10's error was 5%. None of those adsorbates had Ru. In 76 adsorptions of molecules on silicon and, less often, its oxide and nitride, mostly weak ones, the mean differences from our values corrected to CCSD(T) were 8% (0.05 eV) for r²SCAN+rVV10, 10% for rev-vdW-DF2, 12% for ωB97M-V, 15% for RPBE-D3 and 17% for HSE06-D3. In 70 random cases, two searches that were at least as thorough as this one differed by over 0.05 eV in five (by up to 1.2 eV, or about 50%), and in a sixth only one of them found a minimum with the molecule whole. So a lower structure is missed in a few per cent or more. In 25 cases, 1.3 to 2 times the area moved the energy by 0.02 eV on average (1%), and 0.19 at most. In 27 cases on nine crystalline faces, a slab half as thick again moved it by 0.01 eV on average (1%) and 0.08 at most, but on rutile TiO₂(110) the thickness moved it by up to 0.3 eV (12%). "}, "notes": ["This is one patch of 1.5 nm² of one glass, whose sites differ from each other and from other patches'. It has strained small rings, and hollows about 5 Å deep.", "The energies here count from a higher, metastable form."], "adsorption_energy_eV": {"CCSD(T)-corrected": -0.59, "RPA+rSE": -0.61, "RPA": -0.48, "r²SCAN+rVV10": -0.64, "rev-vdW-DF2": -0.5, "RPBE-D3": -0.63, "HSE06-D3": -0.7, "ωB97M-V": -0.62}, "agreement": "All the methods agree on the sign.", "by_how_much_each_binds_more_than_that_CCSD(T)_value_percent": {"RPA+rSE": 3, "RPA": -19, "r²SCAN+rVV10": 8, "rev-vdW-DF2": -15, "RPBE-D3": 7, "HSE06-D3": 19, "ωB97M-V": 5}, "parts_of_RPA+rSE_eV": {"without_correlation": 0.32, "RPA_correlation": -0.8, "single_excitations": -0.13}, "the_cluster": {"adsorption_energy_on_it_alone_eV": {"r²SCAN+rVV10": -0.52, "ωB97M-V": -0.46, "Hartree–Fock": 0.13, "MP2": -0.58, "RPA": -0.37, "RPA+rSE": -0.51, "CCSD(T)": -0.49}, "the_slab's_CCSD(T)_value_with_r²SCAN+rVV10_in_place_of_RPA+rSE_eV": -0.61, "whole_counterpoise_correction_of_extrapolated_MP2_eV": 0.029, "largest_T1_diagnostic": 0.031, "structure": {"about": "In Å, with z along the outward normal. The cluster's last 15 H are its caps.", "adsorbate": ["Ru 0.00 0.00 0.00", "O -0.08 1.66 0.23", "O -1.55 -0.66 0.17", "O 0.60 -0.36 -1.53", "O 1.00 -0.68 1.16"], "cluster": ["O -0.08 1.23 -4.02", "Si 0.74 2.60 -3.68", "O -2.52 -1.22 -2.94", "O -0.25 3.45 -2.74", "Si -3.04 0.33 -2.85", "Si -0.84 4.48 -1.64", "Si 4.05 0.59 -0.87", "O -1.96 3.73 -0.72", "Si -3.05 2.67 -1.23", "O -2.25 1.39 -1.89", "O 2.89 1.48 -0.21", "H 2.78 2.42 -0.43", "O 3.04 -3.07 0.61", "H 3.30 -2.13 0.52", "O -5.09 -0.49 0.26", "H -4.29 -0.99 0.44", "H -0.84 1.23 -4.61", "H 1.07 3.40 -4.89", "H 2.07 2.22 -3.14", "H -2.75 -1.96 -3.51", "H -2.83 0.93 -4.19", "H -4.41 0.35 -2.29", "H -1.38 5.72 -2.27", "H 0.27 4.83 -0.72", "H 3.78 0.27 -2.29", "H 5.37 1.28 -0.81", "H 4.18 -0.66 -0.09", "H -3.94 3.43 -2.15", "H -3.96 2.02 -0.25", "H 3.11 -3.60 -0.18", "H -5.06 0.27 -0.33"]}}, "run_times": ["r²SCAN+rVV10 and ωB97M-V on capped clusters or the free adsorbate, in a quadruple-zeta basis, in the DFT code (36 atoms): 9 s on one H200.", "r²SCAN+rVV10 and ωB97M-V on capped clusters or the free adsorbate, in a quadruple-zeta basis, in the DFT code (5 atoms): 6 s on 16 vCPUs (AMD EPYC).", "MP2 on capped clusters or the adsorbate, in triple- and quadruple-zeta bases, in the DFT code (36 atoms): 186 s on one H200.", "MP2 on capped clusters or the adsorbate, in triple- and quadruple-zeta bases, in the DFT code (5 atoms): 17 s on 16 vCPUs (AMD EPYC).", "the RPA on PBEsol's orbitals, for capped clusters or the adsorbate, in triple- and quadruple-zeta bases, in the DFT code (36 atoms): 96 s on one H200.", "the RPA on PBEsol's orbitals, for capped clusters or the adsorbate, in triple- and quadruple-zeta bases, in the DFT code (5 atoms): 10 s on 16 vCPUs (AMD EPYC).", "CCSD(T) on capped clusters or the free adsorbate, in a triple-zeta basis, in the DFT code (36 atoms): 241 s on one H200.", "CCSD(T) on capped clusters or the free adsorbate, in a triple-zeta basis, in the DFT code (5 atoms): 115 s on 16 vCPUs (Intel Xeon).", "the RPA on PBEsol's orbitals, in the DFT code, 2 runs (101 to 106 atoms): 61 to 74 s each on one H200.", "the RPA on PBEsol's orbitals, for the free adsorbate, in the DFT code (5 atoms): 15 s on one H200."]}